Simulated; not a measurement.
{"formula": "CoSbP", "space_group": "P2_1/c", "property": "band gap under pressure", "method": {"name": "r²SCAN, from cells of slightly less and more volume with the shape and atoms relaxed, at 0 K", "program": "dft", "known_error": "In our tests of r²SCAN on nine mostly stiff crystals without moments, the gap's dE/d ln V was on average 1.0 eV from the measured one and its dE/dP 7 meV per GPa, though a soft crystal's error per GPa can be many times that."}, "notes": ["The slopes leave out spin–orbit coupling, which can change them.", "The remaining notes are on the crystal's structure and ground state.", "r²SCAN puts the magnetic metals Cr, Fe and Co too low in energy beside many of their compounds, so one that has been made can seem unstable, most of all where that element is among its competing phases."], "caution": "Some of these results are doubtful; see the notes after them.", "values": {"gap_slope_with_pressure_meV_per_GPa": 5.4, "gap_slope_with_log_volume_eV": -0.72, "least_direct_gap_slope_with_log_volume_eV": -2.87, "hydrostatic_bulk_modulus_GPa": 135}, "structure": {"cell": {"a": 6.02, "b": 5.94, "c": 6.021, "beta": 114.91}, "sites": [["Co", "4e", 0.2014, 0.0183, 0.2026], ["Sb", "4e", 0.3442, 0.6271, 0.1401], ["P", "4e", 0.1443, 0.1419, 0.8342]], "relaxed_in": "r²SCAN", "starting_structure": "a calculated one from the Alexandria database"}, "ground_state": {"method": "r²SCAN", "program": "dft", "energy_above_hull_meV_per_atom": 34, "band_gap_eV": 0.19, "band_gap_with_spin_orbit_eV": 0.2, "magnetic_order": "none"}, "notes_on_the_results": {"notes": ["With 1% less and more volume (steps of 0.01 in ln V), and the shape and atoms relaxed, the pressure changes by +1.38 and −1.32 GPa, which is a bulk modulus of 135 GPa. Each 1% of volume changes a by 0.32%, b by 0.31% and c by 0.30%, and the angles too.", "The r²SCAN gap changes by +7 meV when squeezed and by −7 meV when stretched, so dE/d ln V is −0.72 eV and dE/dP is 5.4 meV per GPa.", "The least direct gap changes by +29 meV when squeezed and by −28 meV when stretched, so its dE/d ln V is −2.87 eV and its dE/dP is 21.3 meV per GPa.", "A slope of under 1 eV in the volume is within the method's error, so even its sign is unsure.", "The remaining notes are on the crystal's structure and ground state.", "In r²SCAN, a gap as narrow as this crystal's is often half the real one, or less."]}, "run_times": {"this_property": ["r²SCAN relaxation in a fixed cell, 7 runs (12 atoms, 192 k-points): from 12 s (1 step) to 27 s (5 steps) on 16 vCPUs (AMD EPYC), summing to 2.1 min.", "r²SCAN single point with band energies, 3 runs (12 atoms, 120 k-points): from 10 s (bands at 179 k-points) to 15 s (bands at 202 k-points) on 16 vCPUs (AMD EPYC), summing to 37 s.", "Together these used 43 vCPU-minutes."]}}